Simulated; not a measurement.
{"material": "amorphous Si₂N₂O", "defect": "Ge in place of Si", "method": "These results are calculated by density functional theory, in the hybrid HSE06 unless a key names another functional. The film is modelled by 6 periodic cells, with no surface, which were chosen from 32 for a low energy, a wide gap and few dangling bonds. First the learned potential PET-MAD-S 1.6 quenched 1 from the melt at about 60 K/ps, with springs to keep hot anions from pairing; learned NEP potentials quenched 5 from the melt at about 4 K/ps and a chosen density, with springs against gas molecules, and the learned PET-MAD-S 1.6 annealed those. r²SCAN then aged each by keeping whichever of over 100 local disturbances lowered it, and r²SCAN+rVV10 relaxed it to zero stress. Plain r²SCAN then relaxed its atoms once more. Each site is a random Si atom of a cell. The film only relaxes about the defect, and isn't melted or annealed with it, so an impurity that was there during growth may be bonded otherwise. Our plane-wave PAW DFT code relaxed each charge at fixed volume and spin, first in r²SCAN (500 eV) from distorted starts and from the neighbouring charges' structures, and then in HSE06 (450 eV) from the best of those, at the k-point (¼, ¼, ¼), with Γ too for the band edges. Spin–orbit coupling and zero-point motion are left out. Charged cells have Kumagai and Oba's correction, and vertical levels that of Gake et al., both in our own code, with the film's dielectric constants from perturbation theory in r²SCAN, at Γ in one to three of its cells.", "known_error": "In our tests, mostly on vacancies, H and main-group guests in oxides and nitrides, a site's thermodynamic level in HSE06 moved by 0.05 eV in VASP at the same structures (root mean square), by 0.2 in a cell four times as large, and by 0.2 with 60% more starts, which moved a mean of six sites by 0.1. Most hardly moved, and a few by 1 eV or more. Those starts moved HSE06's vertical levels by 0.4 eV, and formation energies in both HSE06 and r²SCAN by 0.2, apart from two sites in Si₃N₄. Where we compared them, HSE06's gaps of such cells lay from about 1.5 eV under measured ones (SiO₂ and AlN) to about 1 over (Nb₂O₅), so whether a level near an edge is in a real film's gap isn't settled.", "check_against_measurements": "We found no measured level of an identified defect in an amorphous nitride. In HSE06, eleven vertical levels in amorphous oxides were 0.9 eV from measured absorption, photoemission and detrapping energies (root mean square), which misses our bar of 0.6, though an absorption also has the attraction that these leave out. The error in a change was 1.2 eV, against 2.1 for predicting none. HSE06's thermodynamic levels in two silicate glasses failed against redox potentials in melts: under 80% of pairs were in order, and changes were worse than predicting none. A melt compensates each charge and these cells don't, and the errors follow the defect's charge, by about 1 eV for each unit.", "definitions": "A level is the Fermi level at which two relaxed charges are equal in energy, whatever barrier lies between them. A vertical level keeps the atoms of its first charge, and has no attraction between electron and hole. Each method's edges are its own highest filled and lowest empty levels of the same cell with nothing added. They can be tail states, and they and the film's own traps can lie on the miscoordinated atoms that a fast quench leaves. U is the level at which a charge gains an electron less that at which it loses one. It is given only at sites where every carrier is on or beside the defect, and the spin on the Ge changes in both steps with no bond between anions made or broken, so its mean needn't be the difference of the mean levels. A carrier counts as spread if under about half of it lies in a sphere of 15 atoms' volume. So small a cell can't hold a shallow, hydrogen-like state. A state with no unpaired electron is spin-restricted. Each method has its own state of each charge, which is the lowest that it found, except that one with a spread carrier has to be 0.7 eV lower to count, and one with a carrier trapped elsewhere 0.5 eV. Charges that weren't tried can be lower, as the film itself can trap further carriers. A bond is any contact within 0.45 Å of the covalent radii's sum that no third atom bridges at over 80°. Formation energies have the Fermi level at the method's own valence edge, and exchange atoms with Ge and Si. They leave out what the glass itself gained, where undoing the defect shows a gain. If the Ge held all the change, its formal valence would be the charge plus 4. An atom's spin or share is that in its Voronoi cell.", "charges_tried": ["+1", "0", "−1", "−2"], "site": "4 of 6", "place_angstrom": [1.26, 0.34, 7.84], "bonds_of_the_Si_that_was_there_in_r2scan": "O at 1.64, N at 1.73, N at 1.73, N at 1.75 Å", "the_host_cells_atoms_by_number_of_bonds_in_r2scan": {"N": {"2": 1, "3": 42, "4": 1}, "O": {"2": 21, "3": 1}, "Si": {"4": 43, "5": 1}}, "structure_before_relaxing_made_from_the_r2scan_host": {"lattice_angstrom": [[10.914, -0.054, 0.13], [-0.053, 10.966, 0.241], [0.13, 0.241, 10.804]], "positions_angstrom": {"N1": [7.07, 7.89, 7.65], "N2": [8.35, 8.56, 3.06], "N3": [9.15, 5.31, 3.82], "N4": [4.66, 2.95, 1.29], "N5": [0.16, 7.31, 9.92], "N6": [0.18, 7.77, 3.77], "N7": [9.4, 1.36, 2.13], "N8": [4.72, 7.59, 9.45], "N9": [7.15, 4.11, 5.3], "N10": [1.96, 6.48, 0.44], "N11": [10.13, 6.5, 1.86], "N12": [2.48, 6.41, 8.42], "N13": [0.32, 10.53, 9.38], "N14": [7.04, 9.57, 5.29], "N15": [10.69, 0.41, 7.08], "N16": [4.58, 2.88, 9.33], "N17": [0.65, 8.8, 1.21], "N18": [1.11, 5.06, 3.79], "N19": [4.57, 0.67, 7.57], "N20": [6.7, 1.43, 5.86], "N21": [6.26, 9.37, 9.93], "N22": [10.74, 10.15, 3.73], "N23": [9.74, 8.45, 8.15], "N24": [2.72, 9.41, 2.91], "N25": [6.81, 4.29, 10.28], "N26": [9.08, 0.67, 4.9], "N27": [0.22, 2.04, 4.36], "N28": [8.83, 8.58, 10.92], "N29": [4.14, 2.86, 6.56], "N30": [2.09, 1.67, 8.58], "N31": [4.63, 4.91, 4.65], "N32": [6.81, 4.12, 2.55], "N33": [9.22, 5.74, 6.67], "N34": [9.28, 2.9, 6.58], "N35": [4.42, 7.42, 1.33], "N36": [1.86, 0.17, 0.3], "N37": [9.03, 4.03, 0.93], "N38": [4.16, 11.0, 5.42], "N39": [3.83, 0.69, 2.48], "N40": [4.1, 5.25, 10.42], "N41": [7.07, 0.14, 3.15], "N42": [5.15, 9.08, 3.41], "N43": [2.75, 3.19, 3.56], "N44": [4.99, 5.14, 7.8], "O45": [4.12, 9.87, 0.55], "O46": [9.26, 8.27, 5.68], "O47": [2.71, 5.19, 6.16], "O48": [7.08, 1.91, 0.96], "O49": [8.5, 10.62, 9.13], "O50": [2.2, 10.32, 7.25], "O51": [0.53, 4.55, 7.42], "O52": [0.39, 3.21, 2.02], "O53": [0.66, 7.03, 6.59], "O54": [3.16, 6.91, 3.8], "O55": [2.4, 3.08, 10.89], "O56": [7.64, 10.5, 0.95], "O57": [7.62, 6.35, 1.67], "O58": [9.33, 3.99, 8.99], "O59": [6.92, 3.19, 7.84], "O60": [5.27, 2.46, 3.88], "O61": [7.24, 6.82, 5.12], "O62": [8.61, 6.26, 9.69], "O63": [4.64, 9.01, 7.33], "O64": [10.91, 2.27, 10.65], "O65": [2.31, 8.95, 9.78], "O66": [3.49, 5.1, 2.18], "Si67": [10.14, 1.57, 5.9], "Si68": [4.92, 8.69, 10.79], "Si69": [10.18, 0.81, 3.57], "Si70": [3.12, 10.66, 1.51], "Si71": [9.83, 4.28, 7.47], "Si72": [10.1, 2.67, 1.21], "Si73": [4.06, 10.4, 3.85], "Si74": [8.49, 4.71, 10.17], "Si75": [4.24, 4.56, 6.29], "Si76": [7.34, 8.14, 6.09], "Si77": [5.95, 3.99, 4.05], "Si78": [0.45, 7.12, 0.78], "Si79": [3.76, 2.05, 8.1], "Si80": [3.02, 5.13, 3.75], "Si81": [7.46, 0.29, 4.84], "Si82": [9.49, 7.61, 9.65], "Si83": [1.08, 3.31, 3.5], "Si84": [1.27, 9.93, 10.63], "Si85": [4.96, 1.43, 6.0], "Si86": [6.85, 9.4, 3.58], "Si87": [3.91, 3.59, 10.72], "Si88": [3.82, 10.33, 7.02], "Si89": [7.53, 2.85, 6.39], "Si90": [4.01, 2.37, 2.79], "Si91": [1.83, 7.37, 9.63], "Si92": [4.12, 6.09, 8.93], "Si93": [8.19, 5.49, 5.26], "Si94": [9.91, 10.19, 8.44], "Si95": [7.82, 0.76, 1.75], "Si96": [9.74, 8.76, 4.12], "Si97": [0.96, 9.08, 2.88], "Si98": [5.79, 8.5, 8.45], "Si99": [8.3, 4.97, 2.28], "Si100": [8.69, 7.56, 1.66], "Si101": [5.88, 3.93, 8.82], "Si102": [3.5, 6.02, 0.91], "Si103": [1.57, 5.78, 7.13], "Si104": [6.31, 3.32, 1.07], "Si105": [1.55, 1.88, 10.25], "Si106": [3.93, 7.98, 2.88], "Si107": [10.0, 7.32, 6.88], "Si108": [7.79, 9.88, 10.4], "Si109": [10.73, 6.05, 3.49], "Ge110": [1.26, 0.34, 7.84]}}, "gap_in_hse06_ev": 4.78, "gap_in_r2scan_ev": 3.81, "levels": [{"charges": "+1/0", "above_valence_edge_in_hse06_ev": 0.39, "below_conduction_edge_in_hse06_ev": 4.39, "above_valence_edge_in_r2scan_ev": -0.12, "notes_on_hse06": ["Here a carrier lies mainly on the film's atoms beyond the defect's first neighbours at charge +1, in a trap that the film has anyway or that the defect made."]}, {"charges": "0/−1", "above_valence_edge_in_hse06_ev": 4.1, "below_conduction_edge_in_hse06_ev": 0.68, "above_valence_edge_in_r2scan_ev": 3.3}, {"charges": "−1/−2", "above_valence_edge_in_hse06_ev": 3.33, "below_conduction_edge_in_hse06_ev": 1.45, "above_valence_edge_in_r2scan_ev": 2.61}, {"charges": "0/−2", "above_valence_edge_in_hse06_ev": 3.71, "below_conduction_edge_in_hse06_ev": 1.07, "above_valence_edge_in_r2scan_ev": 2.95}], "vertical_levels": [{"from_charge": "−1", "to_charge": "0", "above_valence_edge_in_hse06_ev": 2.29, "below_conduction_edge_in_hse06_ev": 2.48}, {"from_charge": "−1", "to_charge": "−2", "above_valence_edge_in_hse06_ev": 5.46, "below_conduction_edge_in_hse06_ev": -0.68, "notes_on_hse06": ["Here it lies within the conduction band."]}, {"from_charge": "−2", "to_charge": "−1", "above_valence_edge_in_hse06_ev": 1.85, "below_conduction_edge_in_hse06_ev": 2.92}], "u_by_charge_in_hse06_ev": {"−1": -0.77}, "states_in_hse06": [{"charge": "+1", "unpaired_electrons": 1, "carriers": "some trapped elsewhere in the film", "lowest_of_the_charges_tried_at_fermi_levels": "below 0.39 eV", "formation_energy_in_r2scan_ev": 3.03, "correction_included_in_hse06_ev": 0.34, "bonds_of_the_added_Ge": "O at 1.76, N at 1.82, N at 1.84, N at 1.86 Å", "atoms_with_most_spin": [{"atom": "N1", "spin": 0.65, "from_the_added_atom_angstrom": 6.0, "bonds": "Si at 1.67, Si at 1.70 Å"}, {"atom": "N23", "spin": 0.23, "from_the_added_atom_angstrom": 3.8, "bonds": "Si at 1.75, Si at 1.75, Si at 1.84 Å"}], "unpaired_electrons_tried_in_either_method": [1], "starts": {"HSE06": 3, "r²SCAN": 9}, "largest_force_ev_per_angstrom": 0.023, "relaxed_positions_of_atoms_that_moved_over_0.15_angstrom": {"N23": [9.55, 8.42, 8.16], "O50": [2.29, 10.12, 7.16], "O63": [4.83, 9.03, 7.26], "Si76": [7.48, 8.18, 6.04]}}, {"charge": "0", "unpaired_electrons": 0, "lowest_of_the_charges_tried_at_fermi_levels": "above 0.39 eV and below 3.71 eV", "formation_energy_in_r2scan_ev": 2.9, "bonds_of_the_added_Ge": "O at 1.76, N at 1.82, N at 1.83, N at 1.86 Å", "unpaired_electrons_tried_in_either_method": [0], "starts": {"HSE06": 1, "r²SCAN": 13}, "largest_force_ev_per_angstrom": 0.006, "relaxed_positions_of_atoms_that_moved_over_0.15_angstrom": {"O50": [2.24, 10.18, 7.15]}}, {"charge": "−1", "unpaired_electrons": 1, "carriers": "on or beside the defect", "formation_energy_in_r2scan_ev": 6.2, "correction_included_in_hse06_ev": 0.22, "bonds_of_the_added_Ge": "O at 1.88, N at 1.92, N at 1.96, N at 2.01 Å", "atoms_with_most_spin": [{"atom": "Ge110", "spin": 0.44}, {"atom": "N30", "spin": 0.17, "from_the_added_atom_angstrom": 2.0, "bonds": "Si at 1.70, Si at 1.71, Ge at 1.96 Å"}, {"atom": "N15", "spin": 0.14, "from_the_added_atom_angstrom": 1.9, "bonds": "Si at 1.70, Si at 1.71, Ge at 1.92 Å"}, {"atom": "O50", "spin": 0.12, "from_the_added_atom_angstrom": 1.9, "bonds": "Si at 1.60, Ge at 1.88 Å"}], "unpaired_electrons_tried_in_either_method": [1], "starts": {"HSE06": 1, "r²SCAN": 13}, "largest_force_ev_per_angstrom": 0.017, "relaxed_positions_of_atoms_that_moved_over_0.15_angstrom": {"N15": [10.48, 0.28, 6.95], "N26": [9.01, 0.76, 4.8], "N30": [2.16, 1.82, 8.69], "O50": [2.26, 9.94, 7.19], "O63": [4.8, 9.02, 7.28], "Ge110": [1.34, 0.48, 7.51]}}, {"charge": "−2", "unpaired_electrons": 0, "carriers": "on or beside the defect", "lowest_of_the_charges_tried_at_fermi_levels": "above 3.71 eV", "formation_energy_in_r2scan_ev": 8.81, "correction_included_in_hse06_ev": 0.93, "bonds_of_the_added_Ge": "O at 1.92, N at 1.93, N at 2.02 Å", "unpaired_electrons_tried_in_either_method": [0, 2], "starts": {"HSE06": 1, "r²SCAN": 20}, "largest_force_ev_per_angstrom": 0.015, "relaxed_positions_of_atoms_that_moved_over_0.15_angstrom": {"N13": [0.04, 10.63, 9.71], "O50": [2.23, 10.09, 7.14], "Si94": [10.01, 10.3, 8.53], "Ge110": [1.57, 0.91, 6.82]}}]}